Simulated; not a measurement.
{"formula": "Ca2PbO4", "space_group": "Pbam", "property": "effective masses", "method": {"name": "r²SCAN without spin–orbit coupling or phonons, as the bare bands' conductivity masses, averaged over each edge's carriers at 300 K", "program": "The DFT code and BoltzTraP2 26.3.1", "known_error": "In our tests against HSE06 with spin–orbit coupling, r²SCAN's mean masses were 8% off for the electrons of 12 semiconductors and 13% off for the holes of nine, which were mostly too light."}, "notes": ["A carrier's mass is the harmonic mean over directions.", "The distance to the next band is the least at one k-point, among the states within 0.1 eV of the edge.", "Coordinates of k are in the reciprocal axes of the conventional cell.", "The remaining notes are on the crystal's structure and ground state.", "The gap in r²SCAN is typically 20 to 30% too narrow, by our tests."], "values": {"electron_mass_mₑ": 0.41, "electron_masses_by_direction_mₑ": {"along c": 0.36, "along a": 0.44, "along b": 0.46}, "electron_density_of_states_mass_mₑ": 0.41, "effective_density_of_conduction_states_at_300_K_per_cm3": 6.5e+18, "conduction_bottom_at": "Γ", "distance_to_the_next_conduction_band_eV": 1.1, "hole_mass_mₑ": 2.3, "hole_masses_by_direction_mₑ": {"along b": 1.2, "along a": 4.0, "along c": 4.7}, "hole_density_of_states_mass_mₑ": 2.7, "effective_density_of_valence_states_at_300_K_per_cm3": 1.1e+20, "valence_top_at": "zone-boundary point k = (0, 0, 0.5)", "distance_to_the_next_valence_band_eV": 0.23}, "structure": {"cell": {"a": 5.833, "b": 9.781, "c": 3.387}, "sites": [["Ca", "4g", 0.0723, 0.3184, 0], ["Pb", "2b", 0, 0, 0.5], ["O", "4g", 0.2397, 0.0479, 0], ["O", "4h", 0.1399, 0.7995, 0.5]], "relaxed_in": "r²SCAN", "starting_structure": "a measured one from the Crystallography Open Database"}, "ground_state": {"method": "r²SCAN", "program": "dft", "energy_above_hull_meV_per_atom": 0, "magnetic_order": "none"}, "run_times": {"this_property": ["r²SCAN single point with band energies, 2 runs (14 atoms, 48 k-points): 13 s (bands at 47 k-points) and 16 s (bands at 60 k-points) on 4 vCPUs (AMD EPYC).", "r²SCAN single point with band energies, 4 runs (14 atoms, 48 k-points): from 9 s (bands at 286 k-points) to 12 s (bands at 320 k-points) on 16 vCPUs (AMD EPYC), summing to 41 s.", "BoltzTraP2, band interpolation and Boltzmann transport (14 atoms, 7 bands, 601 irreducible k-points): 21 s on 4 vCPUs (AMD EPYC).", "Together these used 14 vCPU-minutes."]}}